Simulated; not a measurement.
{"formula": "C10H18N8NiO2", "space_group": "P-1", "property": "band gap", "method": {"name": "HSE06, without phonons or spin–orbit coupling, but for the values that name the coupling", "program": "dft", "known_error": ""}, "notes": ["If this gap lies between the filled and the empty d levels of Ni, HSE06 may overstate it, since in pyrite it sets such levels over 1 eV farther apart than GW does (Zhang and Jiang, 2021, Front. Chem. 9, 747972).", "Coordinates of k are in the reciprocal axes of the conventional cell."], "values": {"band_gap_eV": 2.95, "gap_type": "indirect", "valence_top_at": "zone-boundary point k = (0, 0.5, 0)", "conduction_bottom_at": "Γ", "least_direct_gap_eV": 3.09, "least_direct_gap_at": "zone-boundary point k = (0, 0.5, 0)", "band_gap_with_spin_orbit_eV": 2.95}, "structure": {"cell": {"a": 6.601, "b": 6.716, "c": 7.728, "alpha": 74.09, "beta": 82, "gamma": 80.77}, "sites": [["Ni", "1a", 0, 0, 0], ["C", "2i", 0.1302, 0.2451, 0.3849], ["C", "2i", 0.2614, 0.4045, 0.405], ["C", "2i", 0.2875, 0.0682, 0.3416], ["C", "2i", 0.3689, 0.9141, 0.8337], ["C", "2i", 0.4484, 0.3885, 0.267], ["O", "2i", 0.1615, 0.3692, 0.92], ["N", "2i", 0.1932, 0.1864, 0.9089], ["N", "2i", 0.2048, 0.8231, 0.9121], ["N", "2i", 0.3697, 0.1213, 0.8311], ["N", "2i", 0.4642, 0.1755, 0.2479], ["H", "2i", 0.0287, 0.189, 0.507], ["H", "2i", 0.0364, 0.3141, 0.2726], ["H", "2i", 0.1795, 0.5626, 0.378], ["H", "2i", 0.2023, 0.6713, 0.9159], ["H", "2i", 0.2334, 0.9878, 0.2549], ["H", "2i", 0.3103, 0.3623, 0.5411], ["H", "2i", 0.3329, 0.9509, 0.4642], ["H", "2i", 0.4268, 0.5016, 0.1369], ["H", "2i", 0.4093, 0.5868, 0.6891]], "relaxed_in": "r²SCAN+rVV10", "starting_structure": "a measured one from the Crystallography Open Database"}, "ground_state": {"method": "r²SCAN+rVV10", "program": "dft", "energy_above_hull_meV_per_atom": 242, "band_gap_eV": 1.54, "magnetic_order": "none"}, "notes_on_the_results": {"notes": ["Spin–orbit coupling doesn't change the gap in r²SCAN on this structure, and so is taken not to change HSE06's."]}, "run_times": {"this_property": ["HSE06 single point with band energies (39 atoms, 36 k-points, bands at 8 k-points): 27 s on 16 vCPUs (AMD EPYC).", "r²SCAN single point, 2 runs (39 atoms): 8 s (36 k-points) and 16 s (140 k-points) on 16 vCPUs (AMD EPYC).", "r²SCAN single point with band energies, 3 runs (39 atoms, 36 k-points): from 5 s (bands at 15 k-points) to 12 s (bands at 140 k-points) on 16 vCPUs (AMD EPYC), summing to 25 s.", "r²SCAN+SOC single point with band energies (39 atoms, 36 k-points, with a search for the band edges over many further k-points): 16 s on 16 vCPUs (AMD EPYC).", "Together these used 25 vCPU-minutes.", "Of these, the runs added for a study of the band edges with spin–orbit coupling (methods run: r²SCAN, r²SCAN+SOC) used 17 vCPU-minutes.", "A calculation may also rest on runs that weren't added for it."]}}